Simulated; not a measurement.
{"formula": "TlBr", "space_group": "Pm-3m", "property": "the formation energy and the cohesive energy", "method": {"name": "the RPA on formation and cohesion, starting from the crystal as relaxed in r²SCAN+rVV10", "program": "VASP 6.6.1", "as_run": ["VASP calculated the energy by the RPA, with exact exchange, on r²SCAN's orbitals, for the structure that r²SCAN+rVV10 relaxed, and moved no atom."], "by_quantity": ["formation energy, cohesive energy: RPA"], "in_general": "Exact exchange plus correlation in the random-phase approximation (RPA), on r²SCAN's orbitals, for the relaxed crystal, its elements and most free atoms, without vibrations. It takes metals and magnets. In our tests it missed 41 measured formation enthalpies by 0.05 eV per atom on average, and r²SCAN by 0.07. Twelve light insulators' cohesive energies were 0.1 to 0.4 eV per atom below the measurements in Goldzak et al. (2022). VASP gives the exchange and correlation energies. In a second check, our DFT code repeats them for the crystal and most elements, but no free atom. Our own scripts combine and extrapolate runs with several cutoffs, k-meshes, boxes and frozen cores.", "caveats": ["The error is judged from the changes with the k-mesh and from tests against a second program. The cohesive energy's error also has an allowance for the free atoms, which is largest, and partly a guess, for an open d shell. Both errors leave out the RPA's own error.", "The RPA's orbitals, r²SCAN's and not PBEsol's, were chosen here partly because they matched measured energies and volumes slightly better, in tests that may have included this crystal."]}, "notes": ["VASP calculated the energy by the RPA, with exact exchange, on r²SCAN's orbitals, for the structure that r²SCAN+rVV10 relaxed, and moved no atom.", "The error is judged from the changes with the k-mesh and from tests against a second program. The cohesive energy's error also has an allowance for the free atoms, which is largest, and partly a guess, for an open d shell. Both errors leave out the RPA's own error. Between two forms of one formula the elements cancel, which usually leaves an error of 0.01 to 0.025 eV per atom. The calculations went as far as 125 k-points for TlBr."], "values": {"formation_energy_by_the_RPA_in_eV_per_atom": -0.98, "cohesive_energy_by_the_RPA_in_eV_per_atom": 2.68}, "structure": {"cell": {"a": 3.946}, "sites": [["Tl", "1a", 0, 0, 0], ["Br", "1b", 0.5, 0.5, 0.5]], "relaxed_in": "r²SCAN+rVV10", "starting_structure": "a measured one from the Crystallography Open Database"}, "notes_on_the_results": {"notes": ["Formation energy by the RPA: −0.98 ± 0.03 eV per atom, from hcp Tl (space group P6_3/mmc) and solid Br₂ (space group Cmce), whose energies were found beforehand. Solid Tl and Br are as r²SCAN+rVV10 relaxed them.", "r²SCAN+rVV10 itself gives a formation energy of −0.954 eV per atom.", "Cohesive energy by the RPA: 2.68 ± 0.06 eV per atom, from free atoms, without zero-point motion. For comparison, it gives 2.22 for hcp Tl and 1.17 for solid Br₂, in eV per atom.", "r²SCAN+rVV10 itself gives a cohesive energy of 2.87 eV per atom. On the same structure as the RPA, exact exchange alone gives 1.5 eV per atom. All of these leave out spin–orbit coupling, which lowers a free atom of Tl or Br, whose shell is open. That alone would make a measured cohesive energy lower, by up to about 0.40 eV per atom."], "on_the_method": {"uncertainty_of_the_calculation": {"formation energy": "0.03 eV per atom", "cohesive energy": "0.06 eV per atom"}}}, "run_times": {"this_calculation": ["Choice of k-meshes: 2 s on 4 vCPUs (AMD EPYC).", "VASP, r²SCAN ground state, 4 runs (2 atoms): from 11 s (5×5×5 k-mesh) to 19 s (12×12×12 k-mesh) on 16 vCPUs (AMD EPYC), summing to 58 s.", "VASP, RPA@r²SCAN total energy with its ground state (2 atoms, 4×4×4 k-mesh, 400 eV cutoff, all bands, 267 eV response cutoff): 7.5 min on 16 vCPUs (AMD EPYC).", "VASP, EXX@r²SCAN energy with its ground state, 2 runs (2 atoms, 3×3×3 k-mesh): 10 to 17 s each on 16 vCPUs (AMD EPYC).", "VASP, RPA@r²SCAN total energy at reduced cutoffs with its ground state, 2 runs (2 atoms, 320 eV cutoff, bands to 220 eV, 150 eV response cutoff): 92 s (4×4×4 k-mesh) and 1.8 min (5×5×5 k-mesh) on 16 vCPUs (AMD EPYC).", "Together these used 3.3 vCPU-hours."]}}